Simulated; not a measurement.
{"formula": "La2MgNbO6", "space_group": "P2_1/c", "property": "lattice thermal conductivity", "of": {"temperature_K": 600}, "method": {"name": "the phonons' Boltzmann equation with three-phonon, four-phonon and isotope scattering but none by spins, and wave-like tunnelling between branches, on forces from r²SCAN", "program": "The DFT code, phono3py 4.13 and FourPhonon 1.3, with our own scripts for the force constants", "known_error": "Our test against measurement left out runs that failed such a check."}, "notes": ["The crystal is taken as perfectly ordered, and any mixing of its elements on one kind of site, as in a solid solution, would usually lower the conductivity, and greatly if their masses differ widely.", "The forces are those of the ferromagnetic state that was calculated, at 0 K. Heat that the spins carry is left out, and so is their scattering of phonons. That scattering would lower the lattice's part, above all where the spins are disordered. In our test at 300 K, MnF₂, MnO and MnTe, and NiO and Fe₂O₃ with a U, came out at 0.7 to 1.4 times their measured conductivities, but Cr₂O₃ at 3.4 times.", "Wavevectors q are in the reciprocal axes of the conventional cell.", "The remaining notes are on the crystal's structure and ground state.", "r²SCAN can choose the wrong magnetic order, or give one to a crystal that really has none."], "caution": "Some of these results are doubtful; see the notes after them.", "values": {"conductivity_W_per_m_K": null}, "structure": {"cell": {"a": 5.682, "b": 5.663, "c": 9.807, "beta": 125.52}, "sites": [["La", "4e", 0.2433, 0.0525, 0.7513], ["Mg", "2a", 0, 0, 0], ["Nb", "2d", 0.5, 0, 0.5], ["O", "4e", 0.1639, 0.1981, 0.4587], ["O", "4e", 0.2418, 0.7093, 0.4478], ["O", "4e", 0.3405, 0.0119, 0.2517]], "relaxed_in": "r²SCAN", "starting_structure": "a calculated one from the Materials Project"}, "ground_state": {"method": "r²SCAN", "program": "dft", "energy_above_hull_meV_per_atom": 32, "magnetic_order": "ferromagnetic", "kind_of_order_is_decided_in_this_method": false}, "notes_on_the_results": {"notes": ["Those differ slightly, which adds to the error of any difference between the runs, and can by itself fail a check.", "The conductivity isn't settled, since the fitted force constants miss the cubic forces by 26.5%, where the limit is 25%. That is a failure of the fit, which in a magnet or a metal can come of the electrons changing their state as the atoms move.", "The solution itself came to 2.21 W/(m K), as a mean over directions. That and the figures below may be far off, and count as no values. The force constants were fitted to the forces in 70 randomly displaced supercells, with Born charges found by perturbation theory with PBEsol+U, on the crystal as relaxed in that, with a U of 3.5 eV on Nb.", "By direction, the solution came to 2.15 W/(m K) along a, 2.01 along b and 2.43 along c, and its principal values are 2.01, 2.14 and 2.49. The lowest lies along b.", "The heat capacity is 3.05 MJ/(m³ K). In displacements as large as classical thermal motion's, the cubic forces are 22% of the harmonic ones. The strongest bonds set that figure, which says little of a loosely held atom. Over all the modes, most of which carry little heat, the phonons' widths are on average 5.8% of their frequencies. Four-phonon collisions make 9% of the scattering of those that carry the heat.", "Half of the heat is carried by phonons below 53 cm⁻¹, and nine tenths below 269, in a spectrum that reaches 685. Half is carried by free paths of over 20 nm, in modes that hold 0.34% of the heat capacity. Half is carried by phonons that are faster than 3.0 km/s, and half by those that live longer than 5.9 ps. These medians follow whichever modes still carry the heat, so more scattering can raise them.", "By frequency, in steps of 50 cm⁻¹ from zero, the shares of the heat are 39, 40, 5, 3, 2, 2, 2, 2 and 0%, with 5% above 450. By branch, counted from the lowest at each wavevector, the first 6 carry 19, 28, 28, 2, 2 and 1%, and the other 54 together 20%.", "These are the 8 modes with the largest shares of the heat on this mesh of 405 wavevectors, each with its number of equivalent wavevectors, its frequency, speed and lifetime, and their joint share: branch 3 at q = (1/9, 0, −2/9), ×2, 53 cm⁻¹, 6.3 km/s, 12 ps, 4.5%; branch 3 at q = (1/9, 0, −1/45), ×2, 48 cm⁻¹, 6.0 km/s, 12 ps, 4.1%; branch 3 at q = (0, 1/9, 0), ×2, 36 cm⁻¹, 5.2 km/s, 17 ps, 3.8%; branch 3 at q = (0, 1/9, 1/5), ×4, 66 cm⁻¹, 5.6 km/s, 6.3 ps, 3.1%; branch 3 at q = (0, 0, 1/5), ×2, 52 cm⁻¹, 5.9 km/s, 9.1 ps, 3.1%; branch 3 at q = (1/9, 1/9, −2/9), ×4, 63 cm⁻¹, 5.7 km/s, 5.6 ps, 2.9%; branch 3 at q = (1/9, 1/9, −1/45), ×4, 59 cm⁻¹, 5.4 km/s, 5.9 ps, 2.6%; branch 2 at q = (1/9, 1/9, −1/45), ×4, 35 cm⁻¹, 3.3 km/s, 15 ps, 2.5%. The modes nearest Γ also stand for the longer waves that the mesh misses, so their shares, and those of the lowest frequencies, depend on the mesh.", "It would be 7% higher without four-phonon scattering, the same with one isotope of each element, and the same by relaxation times, which treat every collision as resisting the flow. Tunnelling between modes gives 29% of it, or 0.64 W/(m K), which is left out of the shares of the heat above. Our own correction for the longest sound waves, which phono3py's mesh samples poorly, gives 13% of the conductivity. In grains of 100 nm, whose walls scatter every phonon, it is 1.86 W/(m K), or 84% as much. That includes 0.64 W/(m K) of tunnelling, which was calculated again with the walls' scattering added to the modes' widths. Of the heat in those grains, tunnelling aside, half is carried below 62 cm⁻¹ and nine tenths below 331, and the lowest three branches carry 68%. With tunnelling, the conductivity within such a grain is 1.80 W/(m K) along a, 1.70 along b and 2.04 along c. Tunnelling isn't calculated again for the mean values without four-phonon scattering and with one isotope of each element, but is held at 0.64 W/(m K).", "By the fitted force constants, the lowest optical mode at Γ is 87 cm⁻¹, with 88% of its kinetic energy on La; and the lowest mode of the waves that double the cell, at q = (1/2, 0, 0), is 64 cm⁻¹, with 67% of its kinetic energy on La, 19% on Nb and 14% on O. A mode can be low because its atoms are heavy, so these shares needn't show which atom is held most loosely.", "At 600 K its phonons are strongly damped. Heat then also shifts their frequencies, which is left out, and can change the value by a third or more.", "A separate calculation of its harmonic spectrum, by frozen waves, found no imaginary mode at its own wavevectors.", "The remaining notes are on the crystal's structure and ground state.", "The magnetic order is undecided, since the lowest states are too close to rank with confidence.", "The gap depends on the order: in r²SCAN and on the same k-points, another state, with opposed spins and no net moment, has a gap that is 0.09 eV wider.", "Without a U, the gap in r²SCAN of a compound with moments on an open d shell can be several times too narrow."]}, "run_times": {"this_property": ["Drawing of randomly displaced supercells: 3 s on 4 vCPUs (AMD EPYC).", "r²SCAN single point, 73 runs (spin-polarised): from 19 s (60 atoms, 6 k-points) to 4.5 min (100 atoms, 9 k-points) on 16 vCPUs, summing to 69 min.", "r²SCAN single point (80 atoms, 6 k-points, spin-polarised): 2.0 min on 16 vCPUs (AMD EPYC).", "PBEsol+U single point, 4 runs (20 atoms, spin-polarised): from 10 s (24 k-points, light settings) to 17 s (36 k-points) on 4 vCPUs (AMD EPYC), summing to 51 s.", "PBEsol+U single point (20 atoms, 150 k-points, spin-polarised): 16 s on 16 vCPUs (AMD EPYC).", "PBEsol+U search for the lowest filling of the orbitals, 2 runs (20 atoms, 12 k-points, spin-polarised, light settings): 10 s to 3.1 min each on 4 vCPUs (AMD EPYC).", "PBEsol+U relaxation (20 atoms, 36 k-points, spin-polarised, 7 steps): 15 s on 16 vCPUs (AMD EPYC).", "PBEsol+U single point with band energies, 3 runs (20 atoms, 150 k-points, spin-polarised): from 14 s (bands at 17 k-points) to 27 s (bands at 93 k-points) on 16 vCPUs (AMD EPYC), summing to 58 s.", "PBEsol+U DFPT permittivity and Born charges with their ground state (20 atoms, 96 k-points, further k-points of its own for the field's response, spin-polarised): 74 s on 16 vCPUs (AMD EPYC).", "phono3py and FourPhonon, phonon Boltzmann transport with three-phonon scattering and randomly sampled four-phonon processes, after a fit of force constants to given forces (20 atoms, 405 three-phonon q-points): 8.7 min on 16 vCPUs (AMD EPYC).", "Together these used 22 vCPU-hours."]}}